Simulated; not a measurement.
{"property": "core-level binding energies and their shifts (XPS)", "surface": "amorphous HfO₂ with 6.7 OH per nm²", "species": "EtOH (ethanol), adsorbed whole. Its O is bonded to 1 Hf of the surface.", "structure_from": "r²SCAN+rVV10 in our DFT code relaxed it, after a search with a learned potential. It's the lowest structure found in which the adsorbate stays whole, and its reactions, which may lead lower, weren't searched for. In that functional it lies at -1.13 eV from the clean slab and the free adsorbate.", "series": ["Core levels after adsorption of water and the alcohols, ROH, on amorphous HfO₂ with 6.7 OH per nm², changing the group R", "Core levels after adsorption of ethyl compounds, EtX, on amorphous HfO₂ with 6.7 OH per nm², changing the head group X", "Core levels after adsorption of EtOH on hydroxylated amorphous oxides, changing the oxide", "Core levels after adsorption of EtOH on hydroxylated HfO₂, changing its form and face", "Core levels after adsorption of EtOH on amorphous HfO₂, changing how the surface is ended"], "slab": "The slab was cut from a glass that the learned potential PET-MAD-S 1.6 quenched from the melt, and that r²SCAN+rVV10 relaxed to zero stress. Its lower part is held, and carries three split water molecules. That potential placed the water, and annealed the slab, and r²SCAN+rVV10 then chose among several forms. Here its cell has 64 O, 28 Hf, 20 H and 2 C in all, on 1.19 nm², which makes 0.84 of the added species per nm². This is one patch of 1.2 nm² of one glass, whose sites differ from each other and from other patches'.", "definition": "A binding energy is the energy that takes one electron out of that atom's core shell, with the other electrons relaxed and the nuclei held, as in the main line of an X-ray photoelectron spectrum (XPS). It counts from the clean face's vacuum level, with the substrate's own lines held where they are on the clean face, as spectra are aligned in practice. A measured spectrum counts from the sample's Fermi level, and so lies several eV lower, so it's the distances between the lines here, the substrate's included, that compare with one. A shift is this line less the other, so that a positive one is a higher binding energy. Its initial-state part is the change in the depth of the shell's Kohn–Sham level without a hole, and its final-state part is the rest, which is negative where the hole is better screened. Satellites, multiplets and vibrations are left out.", "method": "Plane-wave PAW DFT in VASP 6.6.1, in r²SCAN, HSE06 and PBEsol, all on that one structure, with a cutoff of 450 eV, real-space projectors, Gaussian smearing of 0.05 eV, the Γ point, and the Coulomb kernel cut off across the vacuum. The PAW files are O, Hf_sv_GW, H and C. Each energy is the difference of two self-consistent total energies, with and without the hole (ΔSCF). The hole is spherical and has no spin, and the rest of the core is frozen. The runs have no spin. The electron leaves the slab. Our own classical correction turns the thin slab, with a hole in every cell, into a thick solid with one hole. It treats the hole as a charge in a layered dielectric (after Komsa and Pasquarello, Phys. Rev. Lett. 110, 095505, 2013), whose permittivity is the slab's own answer to a field in r²SCAN. With a hole the bands' fillings are held, with few or no empty bands, so VASP's warnings of too few bands and of their order are expected. The energy is minimised until a step gains under 3 meV, or for at most 16 steps (twice, if those still gain over 30), in PBEsol from the ground state's orbitals, and then in each other functional from the last one's. That aims at the state which grows out of the ground state, though where the hole pulls an empty level down, electrons can drift into it. Charges are Bader's, from critic2, and count the hole's own. They're only a rough guide to a shift, since a hole makes its atom's basin swell, and the border between two atoms of one element moves easily. So a species' gain of Bader electrons overstates what the hole draws from the slab, most of all where its atom is bonded to the surface. A bond here is a distance within about 0.4 Å of the sum of two covalent radii.", "scale": "The calculation gives only differences, so each functional is made to match one measured line of each element, which no shift depends on: O 1s at 539.9 eV in H2O gas (as given by Ozaki et al., 2016); C 1s at 290.84 eV in CH4 gas (as given by Wang and Chong, 2025); Hf 4f7/2 at 14.2 eV from the Fermi level in hafnium (as given by the X-Ray Data Booklet), with HSE06 made to match r²SCAN on HfCl4 gas instead. ", "known_errors": "Our lab check was on OH, water and small molecules on oxides, half of them on TiO₂. r²SCAN missed 14 measured shifts between two lines of one element in one sample by 0.30 eV on average, or 11% of their mean size (HSE06 by 0.31 eV and PBEsol by 0.29 eV), and by 1.1 at most, and had the right sign in 14 of the 14 of 0.2 eV or more. It missed 4 distances between lines of unlike elements by 0.34 eV on average, or 0.16% (HSE06 by 0.26 eV and PBEsol by 0.53 eV), and by 0.5 at most. That met our own marks. It had no case like this one, with such a species on this sort of substrate, so these values' errors may be larger. A transition metal's own line in a compound is less sure: r²SCAN missed 6 measured shifts of Ti, Cr, Fe and Co between gases by 0.45 eV on average, or 18% (HSE06 by 0.30 eV). The scale of Hf is set in a metallic crystal, and carries over to other materials less well. On such scales r²SCAN's binding energies of gases were off from measurements by -0.1 to +0.1 eV for Sn, -1.2 to -0.3 eV for Ti, -1.1 to -0.3 eV for Cr, +0.3 to +0.4 eV for Fe and +0.2 to +0.9 eV for Co (at most 0.3%), and no other element was tested. A distance between such a line and another element's has that error too, and shifts between like compounds should be surer. On the molecules by which we chose the PAW files, r²SCAN's shifts differed on average from those of all-electron PySCF, whose whole core relaxes, by 0.03 eV for O (2%; 8 molecules; 0.05 eV in the final-state part alone), 0.05 eV for C (1%; 10 molecules; 0.03 eV in the final-state part alone) and 0.04 eV for Hf (2%; 3 molecules; 0.25 eV in the final-state part alone). In tests on a few insulators and semiconductors, a line moved by 0.03 eV on average and 0.16 at most with the holes twice as far apart, at the same coverage (21 holes, in PBEsol); by 0.03 eV on average and 0.10 at most with a thicker slab (9 holes, in PBEsol); by 0.01 eV on average and 0.08 at most with a finer k-mesh (15 holes, in PBEsol); by 0.03 eV on average and 0.13 at most with a cutoff of 600 eV and exact projectors (9 holes, in r²SCAN). Between our thin slabs of one compound, the distance of the substrate's own lines from each other varies by up to about 0.4 eV (0.7 in SrTiO₃). No shift of a surface species from a free molecule was checked against measurements, and such a one also has the error of the face's vacuum level. The lines are for this coverage, and include the field of the species in the other cells. In three PBEsol tests outside metals, a quarter of the coverage moved a line by 0.14 to 0.37 eV, or 14 to 27% of the species' change to the vacuum level. A line also depends on its structure: bonds 0.02 Å shorter moved one molecule's Hf 4f by 0.22 eV.", "substrate": {"about": "Its own lines are of a hole on one atom near the clean slab's middle, which is only 6 Å under its outermost atoms, moved by their initial-state shifts to the mean of that element's atoms there.", "binding_energy_eV": {"Hf 4f7/2": {"r²SCAN": 20.53, "HSE06": 20.5, "PBEsol": 20.19}, "O 1s": {"r²SCAN": 534.35, "HSE06": 534.35, "PBEsol": 534.51}}, "standard_deviation_of_those_atoms'_levels_in_r²SCAN_eV": {"Hf": 0.2, "O": 0.3}, "electronic_permittivity_in_the_slab's_middle_in_r²SCAN": 4.4, "change_of_the_vacuum_level_from_the_clean_face's_in_r²SCAN_eV": -0.16}, "lines": [{"line": "O 1s", "atom": "O1", "which_is": "O in EtOH, bonded to H and C, and to Hf of the surface", "atoms_like_it_with_itself": 1, "bond_lengths_ang": {"H": [0.97], "C": [1.45], "surface Hf": [2.4]}, "height_over_the_clean_face's_outermost_heavy_atom_ang": -1.4, "binding_energy_eV": {"r²SCAN": 538.05, "HSE06": 538.07, "PBEsol": 538.0}, "shifts": [{"from": "the substrate's own line", "eV": {"r²SCAN": 3.7, "HSE06": 3.72, "PBEsol": 3.49}, "initial-state_part_in_r²SCAN_eV": 2.22, "final-state_part_in_r²SCAN_eV": 1.48}, {"from": "free EtOH's O bonded to H and C", "eV": {"r²SCAN": -0.71, "HSE06": -0.69, "PBEsol": -0.83}, "initial-state_part_in_r²SCAN_eV": 1.14, "final-state_part_in_r²SCAN_eV": -1.85}], "in_r²SCAN": {"bader_charge_without_and_with_the_hole_e": [-1.2, -0.81], "species'_gain_of_bader_electrons_with_the_hole": 0.16, "correction_for_the_hole's_images_already_included_eV": 2.6}}, {"line": "C 1s", "atom": "C2", "which_is": "C in EtOH, bonded to 2 H, O and C", "atoms_like_it_with_itself": 1, "bond_lengths_ang": {"H": [1.09, 1.1], "O": [1.45], "C": [1.51]}, "height_over_the_clean_face's_outermost_heavy_atom_ang": -1.1, "binding_energy_eV": {"r²SCAN": 291.41, "HSE06": 291.48, "PBEsol": 291.29}, "shifts": [{"from": "free EtOH's C bonded to 2 H, O and C", "eV": {"r²SCAN": -0.93, "HSE06": -0.89, "PBEsol": -1.06}, "initial-state_part_in_r²SCAN_eV": 0.58, "final-state_part_in_r²SCAN_eV": -1.51}], "in_r²SCAN": {"bader_charge_without_and_with_the_hole_e": [0.48, -0.6], "species'_gain_of_bader_electrons_with_the_hole": 0.13, "correction_for_the_hole's_images_already_included_eV": 2.67}}, {"line": "C 1s", "atom": "C3", "which_is": "C in EtOH, bonded to 3 H and C", "atoms_like_it_with_itself": 1, "bond_lengths_ang": {"H": [1.09, 1.09, 1.09], "C": [1.51]}, "height_over_the_clean_face's_outermost_heavy_atom_ang": -0.3, "binding_energy_eV": {"r²SCAN": 289.7, "HSE06": 289.73, "PBEsol": 289.64}, "shifts": [{"from": "free EtOH's C bonded to 3 H and C", "eV": {"r²SCAN": -1.03, "HSE06": -1.01, "PBEsol": -1.13}, "initial-state_part_in_r²SCAN_eV": 0.21, "final-state_part_in_r²SCAN_eV": -1.24}], "in_r²SCAN": {"bader_charge_without_and_with_the_hole_e": [-0.01, -1.12], "species'_gain_of_bader_electrons_with_the_hole": 0.09, "correction_for_the_hole's_images_already_included_eV": 2.81}}, {"line": "Hf 4f7/2", "atom": "Hf4", "which_is": "surface Hf bonded to 6 O, and to O of the species", "atoms_like_it_with_itself": 1, "bond_lengths_ang": {"O": [2.0, 2.07, 2.07, 2.11, 2.24, 2.25], "species O": [2.4]}, "height_over_the_clean_face's_outermost_heavy_atom_ang": -3.3, "binding_energy_eV": {"r²SCAN": 20.81, "HSE06": 20.8, "PBEsol": 20.45}, "shifts": [{"from": "the substrate's own line", "eV": {"r²SCAN": 0.28, "HSE06": 0.3, "PBEsol": 0.26}, "initial-state_part_in_r²SCAN_eV": 0.18, "final-state_part_in_r²SCAN_eV": 0.1}], "in_r²SCAN": {"bader_charge_without_and_with_the_hole_e": [2.63, 2.78], "correction_for_the_hole's_images_already_included_eV": 2.37}}], "agreement_of_the_functionals": {"shifts_whose_sign_they_agree_on": 5, "shifts_whose_sign_they_disagree_on": 0, "their_mean_span": "0.14 eV, or 11% of the shifts' mean size"}, "clean_face's_top_atoms'_binding_energies_in_r²SCAN_eV": ["O bonded to H and 2 Hf, 2.6 Å deep: 535.39", "O bonded to H and 2 Hf, 1.3 Å deep: 536.52", "Hf bonded to 6 O, 3.3 Å deep: 20.79", "O bonded to H and Hf, 1.5 Å deep: 535.20", "Hf bonded to 7 O, 3.3 Å deep: 20.74", "O bonded to 3 Hf, 3.4 Å deep: 534.43", "O bonded to 4 Hf, 3.5 Å deep: 533.94", "O bonded to 4 Hf, 3.2 Å deep: 534.44"], "structure": {"about": "In Å, with z along the outward normal. The atoms with lines are numbered, and the rest of the species and the slab's nearest atoms follow.", "cell_ang": [[11.045, 0.0, 0.0], [-0.301, 10.819, 0.0], [0.0, 0.0, 24.0]], "atoms": ["O1 0.00 0.00 0.00", "C2 1.28 0.58 0.33", "C3 2.09 -0.41 1.13", "Hf4 -0.51 -1.46 -1.83", "H 2.26 -1.32 0.55", "H 1.59 -0.67 2.06", "H 3.06 0.03 1.37", "H 1.10 1.50 0.90", "H 1.79 0.85 -0.60", "H -0.59 0.71 -0.30", "O -1.47 -1.95 -3.52", "O 0.40 0.10 -2.85", "O 1.50 -1.91 -1.69", "O -2.06 -1.83 -0.45", "O -1.89 0.30 -1.93", "O -0.20 -3.66 -2.21", "O 2.51 1.55 -2.87", "H -2.16 -2.77 -0.21", "Hf 2.32 -0.55 -3.10", "H 4.26 2.58 0.54", "O 4.92 1.97 0.18", "O -3.42 1.18 0.55", "O 4.14 -0.38 -2.00", "H -5.69 -1.72 0.37", "O -0.17 3.06 -2.24", "O 3.33 3.43 -1.25", "Hf 4.45 1.71 -1.92", "Hf -3.55 -0.30 -0.99", "H -3.23 1.15 1.49", "Hf -0.97 1.52 -3.46", "Hf 1.77 3.54 -2.49", "Hf -0.78 -3.70 -4.30", "O 3.87 -3.81 -1.20", "Hf 2.00 -3.84 -2.32"]}, "run_times": ["the ground state of a slab in VASP, in PBEsol and then r²SCAN and then HSE06, with its answer to a field (114 atoms): 2,711 s on 16 vCPUs (AMD EPYC).", "a core hole of a slab in VASP, in PBEsol and then r²SCAN and then HSE06, 4 runs (114 atoms): 938 to 1,610 s each on 16 vCPUs (AMD EPYC, Intel Xeon)."]}